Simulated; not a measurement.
{"formula": "KSeH", "space_group": "P2_1/m", "property": "effective masses", "method": {"name": "r²SCAN+rVV10 without spin–orbit coupling or phonons, as the bare bands' conductivity masses, averaged over each edge's carriers at 300 K", "program": "The DFT code and BoltzTraP2 26.3.1", "known_error": "In our tests against HSE06 with spin–orbit coupling, r²SCAN's mean masses were 8% off for the electrons of 12 semiconductors and 13% off for the holes of nine, which were mostly too light."}, "notes": ["A carrier's mass is the harmonic mean over directions.", "The distance to the next band is the least at one k-point, among the states within 0.1 eV of the edge.", "The remaining notes are on the crystal's structure and ground state.", "The gap in r²SCAN+rVV10 is typically 20 to 30% too narrow, by our tests."], "structure": {"cell": {"a": 4.403, "b": 5.125, "c": 6.754, "beta": 101.78}, "sites": [["K", "2e", 0.2497, 0.25, 0.2558], ["H", "2e", 0.5448, 0.25, 0.8931], ["Se", "2e", 0.2437, 0.25, 0.7502]], "relaxed_in": "r²SCAN+rVV10", "starting_structure": "a calculated one from the Alexandria database"}, "values": {"electron_mass_mₑ": 0.38, "electron_masses_by_direction_mₑ": {"at 13° from [10−1]": 0.33, "along b": 0.34, "at 11° from [101]": 0.51}, "electron_density_of_states_mass_mₑ": 0.38, "effective_density_of_conduction_states_at_300_K_per_cm3": 5.8e+18, "conduction_bottom_at": "Γ", "distance_to_the_next_conduction_band_eV": 0.41, "hole_mass_mₑ": 1.5, "hole_masses_by_direction_mₑ": {"at 17° from [10−1]": 1.2, "across that direction": 1.7}, "hole_density_of_states_mass_mₑ": 1.8, "effective_density_of_valence_states_at_300_K_per_cm3": 6.3e+19, "valence_top_at": "Γ", "distance_to_the_next_valence_band_eV": 0.0}, "ground_state": {"method": "r²SCAN+rVV10", "program": "dft", "energy_above_hull_meV_per_atom": 0, "magnetic_order": "none"}, "run_times": {"this_property": ["r²SCAN+rVV10 single point with band energies (6 atoms, 60 k-points, bands at 108 k-points): 11 s on 4 vCPUs (Intel Xeon).", "r²SCAN+rVV10 single point with band energies, 4 runs (6 atoms, 60 k-points): from 6 s (bands at 284 k-points) to 8 s (bands at 320 k-points) on 16 vCPUs (Intel Xeon), summing to 28 s.", "BoltzTraP2, band interpolation and Boltzmann transport (6 atoms, 4 bands, 608 irreducible k-points): 7 s on 4 vCPUs (AMD EPYC).", "Together these used 8.7 vCPU-minutes."]}}